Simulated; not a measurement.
{"formula": "Rb4CdV5O15Cl", "space_group": "P4", "property": "effective masses", "method": {"name": "r²SCAN without spin–orbit coupling or phonons, as the bare bands' conductivity masses, averaged over each edge's carriers at 300 K", "program": "The DFT code and BoltzTraP2 26.3.1"}, "notes": ["A carrier's mass is the harmonic mean over directions.", "The distance to the next band is the least at one k-point, among the states within 0.1 eV of the edge.", "A density-of-states mass gives the effective density of states at 300 K, and can lie under the conductivity mass where a band isn't parabolic.", "Values are capped at 50 mₑ. A heavier mass is only rough, and the interpolation's noise can make it far too light.", "The remaining notes are on the crystal's structure and ground state.", "In our tests on thirteen oxides of pentavalent V, the gap in r²SCAN was from 13% narrower than the measured one to 30% wider, and more often wider."], "caution": "Some of these results are doubtful; see the notes after them.", "values": {"electron_mass_mₑ": 16, "electron_masses_by_direction_mₑ": {"in the ab plane": 11, "along c": "over 50"}, "electron_density_of_states_mass_mₑ": 12, "effective_density_of_conduction_states_at_300_K_per_cm3": 1e+21, "conduction_bottom_at": "Z", "distance_to_the_next_conduction_band_eV": 0.98, "hole_mass_mₑ": 8.8, "hole_masses_by_direction_mₑ": {"in the ab plane": 6.5, "along c": 28}, "hole_density_of_states_mass_mₑ": 11, "effective_density_of_valence_states_at_300_K_per_cm3": 8.6e+20, "valence_top_at": "M", "distance_to_the_next_valence_band_eV": 0.02}, "structure": {"cell": {"a": 9.14, "c": 5.579}, "sites": [["Rb", "4d", 0.164, 0.325, 0], ["Cd", "1a", 0, 0, 0.5659], ["V", "1b", 0.5, 0.5, 0.5464], ["V", "4d", 0.1426, 0.6175, 0.5212], ["O", "1b", 0.5, 0.5, 0.2626], ["O", "2c", 0, 0.5, 0.6338], ["O", "4d", 0.1135, 0.7865, 0.624], ["O", "4d", 0.1415, 0.6155, 0.2285], ["O", "4d", 0.3097, 0.5529, 0.6354], ["Cl", "1a", 0, 0, 0.1016]], "relaxed_in": "r²SCAN", "starting_structure": "a measured one from the Crystallography Open Database"}, "ground_state": {"method": "r²SCAN", "program": "dft", "energy_above_hull_meV_per_atom": 0, "magnetic_order": "none"}, "notes_on_the_results": {"notes": ["Electrons, whose edge lies at Z: 10.7 mₑ in the ab plane and 2500 along c, with a harmonic mean of 16.0. Their density-of-states mass, with all bands and valleys, is 11.8 mₑ. At the edge's own wavevector, the next band lies 1.22 eV higher. Among the states within 0.1 eV of the edge, that vertical distance falls to about 0.98 eV.", "HSE06 puts the valence top at A, so the holes' masses may differ from these."], "on_the_method": {"known_error": "We have no test on bands as narrow as its electrons' and holes', whose masses depend strongly on the functional, and whose real carriers often hop as small polarons."}}, "run_times": {"this_property": ["r²SCAN single point with band energies, 5 runs (26 atoms, 24 k-points): from 11 s (bands at 26 k-points) to 91 s (bands at 320 k-points) on 16 vCPUs (AMD EPYC), summing to 4.1 min.", "r²SCAN single point with band energies (26 atoms, 24 k-points, bands at 1 k-point): 22 s on 4 vCPUs (AMD EPYC).", "BoltzTraP2, band interpolation and Boltzmann transport (26 atoms, 8 bands, 190 irreducible k-points): 3 s on 4 vCPUs (AMD EPYC).", "Together these used 68 vCPU-minutes."]}}